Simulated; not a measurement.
{"formula": "Ca4YO(BO3)3", "space_group": "Cm", "property": "Seebeck coefficient against doping and temperature", "of": {"carriers": "holes"}, "method": {"name": "Boltzmann equation at a constant relaxation time, on r²SCAN's bands with spin–orbit coupling", "program": "The DFT code and BoltzTraP2 26.3.1", "known_error": "In our only tests with gaps over 1 eV in r²SCAN, on three oxides and TiCoSb, whose gaps reach 2.2 eV, it fell short of all 14 measured coefficients, typically by a third."}, "notes": ["BoltzTraP2 interpolated the bands from 137 k-points that symmetry leaves distinct, and misses further points near the edges by about 1 meV.", "Each mass is that of one parabolic band with as many holes and the same conductivity or Seebeck coefficient.", "The values without an axis are for grains of all orientations side by side. In so low a symmetry the axes are the conductivity's principal ones, which are found anew at each doping and temperature.", "While one sign of carrier conducts, the coefficient depends on how the relaxation time changes with energy, and not on its length. The second set of values has scattering in proportion to the density of states, which in doped crystals missed measurements by more, nearly always falling short, and sometimes had the wrong sign.", "Doping only moves the Fermi level in the static crystal's bands, which is crude at 10²¹ per cm³. Phonon drag and polarons are left out, and whether the crystal can be so doped or so heated isn't calculated.", "The remaining notes are on the crystal's structure and ground state.", "The gap in r²SCAN is typically 20 to 30% too narrow, by our tests."], "caution": "Some of these results are doubtful; see the notes after them.", "values": {"net_doping_per_cm3": [1e+18, 1e+19, 1e+20, 1e+21], "seebeck_coefficient_microvolt_per_K": {"300 K": [683, 485, 291, 116], "600 K": [757, 559, 361, 165], "900 K": [794, 595, 397, 199]}, "seebeck_coefficient_with_scattering_by_density_of_states_microvolt_per_K": {"300 K": [605, 407, 214, 49], "600 K": [700, 502, 305, 113], "900 K": [751, 553, 355, 159]}, "seebeck_coefficient_by_axis_microvolt_per_K": {"best conducting": {"300 K": [684, 486, 292, 118], "600 K": [756, 557, 359, 162], "900 K": [786, 588, 389, 189]}, "second": {"300 K": [684, 486, 291, 112], "600 K": [757, 558, 360, 164], "900 K": [796, 598, 400, 203]}, "third": {"300 K": [671, 473, 281, 128], "600 K": [776, 578, 381, 192], "900 K": [830, 632, 434, 241]}}, "conductivity_over_relaxation_time_1e18_per_ohm_m_s": {"300 K": [0.0074, 0.074, 0.72, 5.7], "600 K": [0.0041, 0.041, 0.4, 3.4], "900 K": [0.0026, 0.026, 0.26, 2.3]}, "conductivity_over_relaxation_time_by_axis_1e18_per_ohm_m_s": {"best conducting": {"300 K": [0.011, 0.11, 1.1, 8.7], "600 K": [0.0062, 0.062, 0.61, 5.1], "900 K": [0.0039, 0.039, 0.38, 3.3]}, "second": {"300 K": [0.0096, 0.096, 0.94, 7.5], "600 K": [0.0053, 0.053, 0.52, 4.4], "900 K": [0.0034, 0.034, 0.33, 3.0]}, "third": {"300 K": [0.0014, 0.014, 0.13, 0.95], "600 K": [0.00078, 0.0078, 0.076, 0.66], "900 K": [0.00056, 0.0056, 0.056, 0.51]}}, "fermi_level_below_the_valence_band_top_eV": {"300 K": [-0.14, -0.08, -0.02, 0.06], "600 K": [-0.36, -0.24, -0.12, 0.01], "900 K": [-0.59, -0.41, -0.23, -0.05]}, "conductivity_mass_in_electron_masses": {"300 K": [3.8, 3.8, 3.9, 4.9], "600 K": [6.9, 6.9, 7.0, 8.3], "900 K": [11, 11, 11, 12]}, "seebeck_mass_in_electron_masses": {"300 K": [4.4, 4.4, 4.4, 4.3], "600 K": [3.9, 3.9, 3.8, 3.5], "900 K": [3.4, 3.4, 3.4, 3.2]}, "highest_power_factor_over_relaxation_time_1e10_W_per_m_K2_s": {"300 K": 8.8, "600 K": 9.5, "900 K": 9.0}, "doping_at_that_power_factor_per_cm3": {"300 K": 5e+20, "600 K": 7e+20, "900 K": 1e+21}, "seebeck_coefficient_at_that_power_factor_microvolt_per_K": {"300 K": 168, "600 K": 194, "900 K": 199}, "gap_of_these_bands_eV": 5.14}, "structure": {"cell": {"a": 8.056, "b": 15.989, "c": 3.524, "beta": 101.22}, "sites": [["Ca", "4b", 0, 0.1121, 0], ["Ca", "4b", 0.1206, 0.317, 0.326], ["Y", "2a", 0.3615, 0, 0.6756], ["B", "2a", 0.7316, 0, 0.3722], ["B", "4b", 0.3081, 0.194, 0.7538], ["O", "2a", 0.1898, 0, 0.0958], ["O", "2a", 0.557, 0, 0.2762], ["O", "4b", 0.1494, 0.1729, 0.5569], ["O", "4b", 0.3179, 0.4254, 0.4201], ["O", "4b", 0.3297, 0.2684, 0.9514], ["O", "4b", 0.4442, 0.1411, 0.7492]], "relaxed_in": "r²SCAN", "starting_structure": "a calculated one from the Materials Project"}, "ground_state": {"method": "r²SCAN", "program": "dft", "energy_above_hull_meV_per_atom": 2, "magnetic_order": "none"}, "notes_on_the_results": {"notes": ["The bands have a gap of 5.14 eV, against a gap of 5.14 eV without spin–orbit coupling.", "Within 0.3 eV of their top, the valence bands have maxima at Γ (one valley), at a point near k = (0.3, 1, −0.17) (2 valleys, in one spin–orbit branch, 0.22 eV lower) and at a point near k = (0.08, 0.98, −0.3) (2 valleys, in one spin–orbit branch, 0.23 eV lower). Here k is in the reciprocal axes of the conventional cell. Valleys with a barrier of under 15 meV between them count as one. Where the coupling parts the spins, a valley that is named for a point may lie beside it.", "The highest power factor is sought among the dopings of 10¹⁷ to 10²¹ per cm³ that give the coefficient the carriers' own sign, and leave the Fermi level within 0.5 eV of the gap. At 900 K it is still rising at one of those limits."]}, "run_times": {"this_property": ["r²SCAN+SOC single point with band energies, 3 runs (18 atoms, 48 k-points): from 19 s (bands at 12 k-points) to 54 s (bands at 93 k-points) on 16 vCPUs (AMD EPYC), summing to 1.9 min.", "BoltzTraP2, band interpolation and Boltzmann transport (18 atoms, 26 bands, 137 irreducible k-points): 8 s on 4 vCPUs (AMD EPYC).", "BoltzTraP2, band interpolation and search for valleys (18 atoms, 26 bands, 137 irreducible k-points): 4 s on 4 vCPUs (AMD EPYC).", "Together these used 31 vCPU-minutes."]}}